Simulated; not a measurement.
{"formula": "Sr3La3ScSe8", "space_group": "R-3m", "property": "relaxed structure and formation energy", "method": {"name": "r²SCAN+rVV10", "program": "dft"}, "notes": ["A learned potential took the relaxation's first steps, and DFT finished it. No distortion of lower symmetry was looked for, except any that an order of spins or orbitals brings, so the crystal may be unstable against one.", "The hull is built from a list of measured and predicted phases of these elements, in the same method. Most of those were relaxed by a learned potential and then loosely by DFT, which in a few left the potential's cell as it was.", "In our tests the cohesive energies of 22 transition metals missed by 0.4 eV per atom on average, and a compound carries its elements' errors in proportion.", "The states at the Fermi level are averaged over about 0.1 eV.", "A label such as Se1 counts that element's sites, in the structure's order.", "Our list of phases has no other structure of this formula, so none was compared."], "structure": {"cell": {"a": 8.529, "c": 21.434}, "sites": [["Sr", "9d", 0.5, 0, 0.5], ["La", "9e", 0.5, 0, 0], ["Sc", "3a", 0, 0, 0], ["Se", "6c", 0, 0, 0.2508], ["Se", "18h", 0.1548, 0.8452, 0.0753]], "relaxed_in": "r²SCAN+rVV10", "before_relaxation": {"source": "a calculated one from the Alexandria database", "space_group": "R-3m", "cell": {"a": 8.576, "c": 21.622}, "sites": [["Sr", "9d", 0.5, 0, 0.5], ["La", "9e", 0.5, 0, 0], ["Sc", "3a", 0, 0, 0], ["Se", "6c", 0, 0, 0.2513], ["Se", "18h", 0.1551, 0.8449, 0.0747]]}}, "values": {"formation_energy_eV_per_atom": -2.234, "energy_above_hull_meV_per_atom": 68, "cohesive_energy_eV_per_atom": 5.19, "band_gap_eV": 0.0, "states_at_fermi_level_per_eV_per_atom": 0.33, "unenhanced_sommerfeld_coefficient_mJ_per_K2_per_mol_of_atoms": 0.78, "density_g_per_cm3": 5.0, "volume_Å3_per_atom": 30.01, "magnetic_order": "none", "dimensions_of_bonding": 3, "is_polar": false, "nearest_neighbours_Å": {"Sc–Se": 2.8, "La–Se": 3.02, "Sr–Se": 3.05}, "neighbours": {"Sr": "6 Se (2 at 3.05 and 4 at 3.08 Å) [SrSe₆ octahedron, angles 80 to 100°]", "La": "6 Se (4 at 3.02 and 2 at 3.03 Å) [LaSe₆ octahedron, angles 82 to 98°]", "Sc": "6 Se at 2.80 Å [ScSe₆ octahedron]", "Se1": "3 La at 3.03 Å and 3 Sr at 3.05 Å", "Se2": "1 Sc at 2.80 Å, 2 La at 3.02 Å and 2 Sr at 3.08 Å"}, "lowest_mixture_of_other_formulas": [{"formula": "SrLa2Se4", "space_group": "I-42d", "share_of_atoms": 0.373, "formation_energy_eV_per_atom": -2.382, "structure_is_from": "the Materials Project"}, {"formula": "SrSe", "space_group": "Fm-3m", "share_of_atoms": 0.293, "formation_energy_eV_per_atom": -2.388, "structure_is_from": "the Materials Project"}, {"formula": "LaSe", "space_group": "Fm-3m", "share_of_atoms": 0.187, "formation_energy_eV_per_atom": -2.274, "structure_is_from": "the Materials Project"}, {"formula": "Sc5Se6", "space_group": "C2/m", "share_of_atoms": 0.147, "formation_energy_eV_per_atom": -1.963, "structure_is_from": "Alexandria"}], "energy_above_that_mixture_meV_per_atom": 68}, "notes_on_the_results": {"notes": ["Through its 6 Se, Sr shares edges with 4 Sr, 4 La and 2 Sc, and corners with 6 La. Through its 6 Se, La shares edges with 4 Sr, 4 La and 2 Sc, and corners with 6 Sr. Through its 6 Se, Sc shares edges with 6 Sr and 6 La.", "The formation energy is relative to fcc Sr (ferromagnetic in r²SCAN+rVV10, unlike the real metal; the moments lower that metal by about 8 meV per Sr atom), double hcp La, hcp Sc (ferromagnetic in r²SCAN+rVV10, unlike the real metal; the moments lower that metal by about 40 meV per Sc atom) and trigonal Se.", "No lower state came from starting with parallel or opposed spins.", "Its Fermi level lies about 0.7 eV above a gap of about 1.8 eV, with 2 electrons between them for every 15 atoms."], "on_the_method": {"known_error": "On compounds with a large volume per atom in our tests, it missed measured formation enthalpies by 0.06 eV per atom and volumes by 1.7% on average. Its competing phases and elements may have used any of our builds. Put on one zero, their energies agreed within 0.13 meV per atom in nine of ten, but about one magnetic run in fifty ended in another state."}}, "run_times": {"relaxation_and_ground_state": ["The learned potential PET-MAD, first guess at the structure, which DFT may not use (15 atoms): 12 s on 4 vCPUs (AMD EPYC).", "r²SCAN+rVV10 single point, 2 runs (15 atoms): 14 s (4×4×4 k-mesh, light settings) and 27 s (3×3×3 k-mesh, spin-polarised) on 4 vCPUs (AMD EPYC).", "r²SCAN+rVV10 single point, 8 runs: from 8 s (15 atoms, 4×4×4 k-mesh, spin-polarised, light settings) to 38 s (30 atoms, 32 k-points, spin-polarised, light settings) on 16 vCPUs, summing to 2.4 min.", "r²SCAN+rVV10 relaxation (15 atoms, 108 k-points, 4 steps): 12 s on 16 vCPUs (AMD EPYC).", "r²SCAN+rVV10 single point with band energies (15 atoms, 5×5×5 k-mesh, bands at 65 k-points): 22 s on 16 vCPUs (Intel Xeon).", "Together these used 51 vCPU-minutes."]}}